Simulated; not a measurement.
{"formula": "BiFeO3", "space_group": "R3m", "property": "electronic permittivity and Born charges", "method": {"name": "HSE06 perturbation theory, with the ions held, on the structure from r²SCAN+U (U = 2.5 eV on Fe), in its magnetic order", "program": "dft", "known_error": "In our tests of HSE06 on 15 magnetic insulators, beside four in which it gave no value or didn't finish, the electronic permittivity was typically 6% from the measured one, and no crystal's mean error was much over 10%, except in two compounds of Eu, whose values were 20 and 51% too high."}, "notes": ["The indices and the reflectance, at normal incidence, hold well below the gap and above the vibrations, and the polarisability is by Clausius and Mossotti's relation. A single permittivity is a mean over directions, and the single index and the reflectance follow from the mean electronic permittivity. The principal indices are listed lowest first, and the birefringence is their spread.", "Tensors have x along a and y in the plane of a and b, and a Born tensor is that of the atom at its site's listed position, with a row for each direction of the field.", "The structure's stability wasn't tested in HSE06.", "The values leave out spin–orbit coupling.", "The remaining notes are on the crystal's structure and ground state.", "A real form can lie above another if it is made at high pressure or temperature. DFT can also misrank two forms, as r²SCAN puts rutile above anatase, and hcp Co above bcc.", "In our tests on oxides, the gap in r²SCAN with a U missed measured ones by 0.5 eV on average, and was about as often too wide as too narrow.", "r²SCAN+U can choose the wrong magnetic order, or give one to a crystal that really has none."], "structure": {"cell": {"a": 5.626, "c": 7.113}, "sites": [["Bi", "3a", 0, 0, 0], ["Fe", "3a", 0, 0, 0.4245], ["O", "9b", 0.1575, 0.8425, 0.2181]], "relaxed_in": "r²SCAN+U (U = 2.5 eV on Fe)", "starting_structure": "a calculated one from the Materials Project"}, "values": {"electronic_permittivity": 5.76, "refractive_index": 2.4, "principal_refractive_indices": [2.329, 2.435, 2.435], "birefringence": 0.106, "reflectance_below_the_gap": 0.17, "electronic_polarisability_Å3_per_formula_unit": 9.52, "electronic_permittivity_tensor": [[5.93, 0, 0], [0, 5.93, 0], [0, 0, 5.43]], "born_charges_e": [{"site": "Bi", "mean": 4.15, "tensor": [[4.25, 0, 0], [0, 4.25, 0], [0, 0, 3.96]]}, {"site": "Fe", "mean": 4.01, "tensor": [[4.2, 0, 0], [0, 4.2, 0], [0, 0, 3.62]]}, {"site": "O", "mean": -2.72, "tensor": [[-3.2, 0.67, 0.09], [0.67, -2.43, -0.05], [0.26, -0.15, -2.53]]}]}, "measured": ["Measured on BiFeO3 (R3c): refractive index 3.22 (at 600 nm, 298 K, polycrystalline film, graded-index model, spectroscopic ellipsometry).", "Measured on BiFeO3 (R3c): refractive index 2.6 (film, at 635 nm, transmission).", "Measured on BiFeO3 (R3c): refractive index 2.6 (film, at 635 nm, approximate, on quartz, grown at 700 °C, transmission).", "Measured on FeBiO3 (R3c): size of the birefringence 0.34 (at 550 nm, optically negative, 297 K, retardation measured on an oblique cut)."], "ground_state": {"method": "r²SCAN+U", "program": "dft", "energy_above_hull_meV_per_atom": 23, "magnetic_order": "antiferromagnetic"}, "notes_on_the_results": {"notes": ["The remaining notes are on the crystal's structure and ground state.", "Another structure of this formula, a measured one (COD 2102909) in space group R3c, lies 20 meV per atom below the crystal."]}, "run_times": {"this_property": ["HSE06 single point (10 atoms, 50 k-points, spin-polarised): 33 s on 16 vCPUs (AMD EPYC).", "HSE06 DFPT permittivity and Born charges with their ground state, 2 runs (10 atoms, spin-polarised): 9.0 min (50 k-points) and 12 min (5×5×5 k-mesh) on 16 vCPUs (AMD EPYC).", "Together these used 5.7 vCPU-hours."]}}